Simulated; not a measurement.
{"formula": "RhPtCu6", "space_group": "P4/mmm", "property": "electric field gradients and quadrupole couplings", "method": {"name": "r²SCAN", "program": "dft", "known_error": "These runs use's own PAW data, which differ from the ground state's."}, "notes": ["The gradients are for atoms at rest. Vzz is the tensor's principal value of largest size. A coupling is the size of eQVzz/h, for the isotope's tabulated quadrupole moment Q (Stone, IAEA, INDC(NDS)-0833, 2021). A site's number counts its element's sites in the structure's order.", "Spin–orbit coupling is left out, which can move the gradients at and beside Pt. In our tests it moved some heavy elements' by next to nothing, and Bi's in Bi₂Se₃ by over half.", "We haven't compared a gradient at Pt with measurement, so the known error doesn't cover it."], "caution": "Some of these results are doubtful; see the notes after them.", "values": {"sites": {"Rh": {"Vzz_1e21_V_per_m2": -0.69, "asymmetry": 0.0}, "Pt": {"Vzz_1e21_V_per_m2": 1.38, "asymmetry": 0.0, "Vzz_axis": "along c"}, "Cu1": {"Vzz_1e21_V_per_m2": 1.67, "asymmetry": 0.0, "isotope": "63Cu", "quadrupole_coupling_size_MHz": 8.88, "highest_NQR_line_MHz": 4.44}, "Cu2": {"Vzz_1e21_V_per_m2": 3.09, "asymmetry": 0.0, "isotope": "63Cu", "quadrupole_coupling_size_MHz": 16.4, "highest_NQR_line_MHz": 8.21}, "Cu3": {"Vzz_1e21_V_per_m2": 2.24, "asymmetry": 0.04, "isotope": "63Cu", "quadrupole_coupling_size_MHz": 11.9, "highest_NQR_line_MHz": 5.97}}}, "structure": {"cell": {"a": 3.669, "c": 7.318}, "sites": [["Rh", "1a", 0, 0, 0], ["Pt", "1b", 0, 0, 0.5], ["Cu", "1c", 0.5, 0.5, 0], ["Cu", "1d", 0.5, 0.5, 0.5], ["Cu", "4i", 0, 0.5, 0.2477]], "relaxed_in": "r²SCAN", "starting_structure": "a calculated one from the Alexandria database"}, "ground_state": {"method": "r²SCAN", "program": "dft", "energy_above_hull_meV_per_atom": 31, "magnetic_order": "none"}, "notes_on_the_results": {"notes": ["At Pt, a coarser mesh of k-points changes the gradient by 9%.", "By Löwdin's projections in the DFT code, Pt's d orbitals hold 9.28 electrons, and dxy + dx²−y² − (dxz + dyz)/2 − dz² is +0.02, with z along the axis of Vzz. These counts move charge from anions to cations, so they compare only between sites with like neighbours, and to about 0.03 electron. A positive imbalance makes Vzz more positive, but uneven p orbitals, which aren't counted, often outweigh it.", "The gradient at Pt is what is left of large parts that cancel.", "At Rh, Cu1, Cu2 and Cu3, a coarser mesh of k-points may change the gradient by up to a quarter, or by 0.04 × 10²¹ V/m² where it is small."]}, "run_times": {"this_property": ["r²SCAN single point with electric field gradients (8 atoms, 3,872 k-points): 88 s on 4 vCPUs (Intel Xeon).", "r²SCAN single point with electric field gradients on a coarser k-mesh as a check (8 atoms, 1,728 k-points): 53 s on 4 vCPUs (Intel Xeon).", "r²SCAN single point (8 atoms, 968 k-points): 68 s on 4 vCPUs (Intel Xeon).", "Together these used 14 vCPU-minutes."]}}